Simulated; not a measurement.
{"formula": "Sr2Ag6ZnGa", "space_group": "C2/m", "property": "optical response and colour of a metal", "method": {"name": "r²SCAN", "program": "dft", "known_error": "In our tests on 21 metals, its reflectance near 633 nm missed the measured one by 4 percentage points in the median, but by 19 to 28 in copper, TiN and AuAl₂, and in an earlier test by 38 in VN."}, "notes": ["The spectrum is that of independent particles, without local fields or spin–orbit coupling. The free electrons' damping isn't calculated, but taken as 0.1 eV. The transitions between bands are smeared by 0.1 eV, and their lifetimes, which would smooth peaks and dips, are left out.", "A reflectance is a flat surface's at normal incidence, and the colour is that of its mirror reflection in daylight. They and ε are means over polarisations. The film is free-standing and has that mean ε, and the sunlight is AM1.5G. The sphere is far smaller than the wavelength, and a value for a range is a mean over photon energy.", "r²SCAN puts the filled d bands of Ag too high, so any transitions from them begin too low, in a true metal by some tenths of an eV.", "The lowest plasmon is taken as the first energy at which ε₁ rises through zero with an ε₂ under 2, or under 5 if that zero is sharp. The strongest peak of energy loss can lie far higher."], "values": {"unscreened_plasma_energy_of_free_electrons_eV": 4.14, "least_unscreened_plasma_energy_over_polarisations_eV": 3.52, "polarisation_of_plasmon_and_onset": "in the direction in which the crystal conducts best", "lowest_plasmon_eV": 7.84, "interband_onset_eV": null, "reflectance_percent": {"450 nm": 70, "550 nm": 72, "633 nm": 70, "650 nm": 70}, "permittivity_at_633_nm": {"ε1": -11, "ε2": 12}, "interband_ε2": {"0.5 eV": 90, "0.75 eV": 61, "1 eV": 32, "1.25 eV": 23, "1.5 eV": 18, "2 eV": 12, "3 eV": 3.5, "5 eV": 3.6}, "plasmonic_quality_−ε1/ε2_at_633_nm": 0.91, "colour_CIELAB": {"L*": 88, "a*": -2, "b*": 1, "C*": 2}, "sunlight_absorbed_by_an_opaque_piece_percent": 27, "daylight_through_a_10_nm_film_percent": 35, "width_of_hyperbolic_range_eV": 0.0, "absorption_of_a_small_sphere_in_water_um2_per_um3": {"400 to 700 nm": 31, "700 to 1350 nm": 4.3}, "mean_interband_ε2_from_800_to_2500_nm": 41}, "structure": {"cell": {"a": 12.908, "b": 5.684, "c": 8.728, "beta": 132.46}, "sites": [["Sr", "4i", 0.2481, 0, 0.7013], ["Ag", "4i", 0.2486, 0, 0.1044], ["Ag", "8j", 0.0147, 0.2491, 0.7647], ["Zn", "2a", 0, 0, 0], ["Ga", "2d", 0, 0.5, 0.5]], "relaxed_in": "r²SCAN", "starting_structure": "a calculated one from the Alexandria database"}, "ground_state": {"method": "r²SCAN", "program": "dft", "energy_above_hull_meV_per_atom": 101, "magnetic_order": "none"}, "notes_on_the_results": {"notes": ["The free electrons' plasma energy is 4.14 eV (5.1 at 10° from c, 3.7 along b and 3.5 at 32° from a). The plasmon is given for light polarised in the direction in which the crystal conducts best. That polarisation's ε₁ first rises through zero at 4.32 eV, but with an ε₂ of 2.6 that is too damped to count as a plasmon. With such a loss a zero counts only if its width is under a fifth of its energy, and this one's width is 2.54 eV. The lowest zero that is sharp, or has little loss, is the plasmon at 7.84 eV.", "Up to 8 eV, the mean ε₂ of the transitions between bands has a local peak of 3.7 at 4.7 eV. For light polarised in the direction in which the crystal conducts best, the ε₂ of the transitions between bands is already over 1 at 0.3 eV, the lowest energy that is looked at, so no onset is given. A clear window, in which it stays under 1 just above the plasmon, is looked for only where the plasmon lies under 5 eV.", "At 633 nm, by axis, ε is −14 + 8.0i at 9° from c, −12 + 13i along b and −7.6 + 17i nearly perpendicular to the bc plane. Depending on the polarisation, the reflectance runs from 61 to 79%, a contrast of 18 points.", "Between 0.5 and 5 eV, a small sphere of it in water absorbs with its most prominent peak at 3.41 eV, where its cross-section for each volume is 129 μm² per μm³ and ε is −3.0 + 2.1i for the polarisation that absorbs most. The sphere's plasmon needs ε₁ near −3.5 and a small ε₂.", "From 4.24 eV to 4.78 eV, ε₁ is negative for one polarisation and positive for another, and that is the widest of several such stretches. But to count as hyperbolic it has to be larger in size than ε₂ in both, and no such range is 0.05 eV wide. Within that stretch it comes nearest at 4.60 eV, where ε is −0.52 + 4.0i along b and 0.40 + 3.3i at 3° from c."]}, "run_times": {"this_property": ["r²SCAN single point with independent-particle optics (10 atoms, 288 k-points, 144-point k-mesh for the optics, 158 bands, k·p interpolation between the k-points): 66 s on 16 vCPUs (AMD EPYC)."]}}